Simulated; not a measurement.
{"formula": "Cs2SO4", "space_group": "Pnma", "property": "relaxed structure and ground state", "method": {"name": "rev-vdW-DF2", "program": "VASP 6.6.1", "in_general": "The crystal is relaxed with density functional theory in VASP, a plane-wave PAW code, using rev-vdW-DF2, a nonlocal van der Waals functional, with spin. DFT starts from a learned potential's guess (PET-MAD or PET-OMat) where that lies near the starting structure, and from the starting structure too where the guess goes far. A few collinear magnetic orders are tried wherever a moment survives, and the relaxation keeps the starting symmetry unless such an order lowers it. All this is at 0 K, for perfectly ordered crystals, without zero-point energy, spin–orbit coupling or a Hubbard U. VASP gives the energies, forces and stresses, and our own optimiser moves the atoms and the cell, with the stress corrected for the finite cutoff."}, "structure": {"cell": {"a": 8.229, "b": 6.233, "c": 10.912}, "sites": [["Cs", "4c", 0.0129, 0.25, 0.1984], ["Cs", "4c", 0.3264, 0.25, 0.9086], ["S", "4c", 0.2588, 0.25, 0.583], ["O", "4c", 0.2026, 0.25, 0.4518], ["O", "4c", 0.4403, 0.25, 0.5892], ["O", "8d", 0.1934, 0.0535, 0.6455]], "relaxed_in": "rev-vdW-DF2", "starting_structure": "a measured one from the Crystallography Open Database", "before_relaxation": {"space_group": "Pnma", "cell": {"a": 8.239, "b": 6.256, "c": 10.937}, "sites": [["Cs", "4c", 0.0112, 0.25, 0.2015], ["Cs", "4c", 0.323, 0.25, 0.9094], ["S", "4c", 0.2594, 0.25, 0.5827], ["O", "4c", 0.2023, 0.25, 0.4546], ["O", "4c", 0.4374, 0.25, 0.5867], ["O", "8d", 0.1961, 0.0576, 0.6446]]}}, "values": {"volume_Å3_per_atom": 19.99, "density_g_per_cm3": 4.29, "formation_energy_eV_per_atom": -1.984, "band_gap_eV": 5.29, "least_direct_gap_eV": 5.31, "magnetic_order": "none"}, "measured": ["Measured at an unlisted temperature: a = 8.239 Å, b = 6.256 Å and c = 10.937 Å (Weber et al., Journal of Physics: Condensed Matter 1, 8543, 1989; COD 1530987). The relaxed volume is 0.7% smaller. In the measured cell, the relaxed fractional coordinates put every atom within 0.04 Å of its measured place."], "notes_on_the_results": {"notes": ["Relaxed Cs₂SO₄: space group Pnma, 28 atoms in the primitive cell, 19.99 Å³ per atom, 4.29 g/cm³", "Neighbours: Cs1 has 9 O at 3.03 to 3.36 Å. Cs2 has 11 O at 3.16 to 3.61 Å [2 more O at 4.29 Å]. S has 4 O at 1.50 Å. O1 has 1 S at 1.50 Å and 5 Cs at 3.03 to 3.45 Å. O2 has 1 S at 1.50 Å and 5 Cs at 3.18 to 3.61 Å. O3 has 1 S at 1.50 Å and 5 Cs at 3.06 to 3.31 Å. The shortest Cs–S distance is 3.56 Å.", "Formation energy: −1.984 eV per atom, from bcc Cs (space group Im-3m), orthorhombic S₈ (space group Fddd) and O₂ molecules.", "Magnetism: no moments survive from a start with parallel spins.", "Band gap (rev-vdW-DF2): 5.29 eV, indirect, from a point near k = (0, 0.25, 0) to Γ. At their nearest, the two edges' k-points lie 0.25 Å⁻¹ apart. The least direct gap is 5.31 eV, at Γ. Here k is in the reciprocal axes of the conventional cell."]}, "run_times": {"this_calculation": ["VASP, rev-vdW-DF2 single point, 2 runs (28 atoms): 1.7 min (12 k-points, spin-polarised, light settings) and 2.4 min (54 k-points) on 32 vCPUs.", "The learned potential PET-OMat, finite-difference Hessian to precondition DFT's relaxation (28 atoms): 6 s on 4 vCPUs (AMD EPYC).", "VASP, rev-vdW-DF2 relaxation (28 atoms, 12 k-points, 4 steps): 3.2 min on 32 vCPUs (AMD EPYC).", "VASP, rev-vdW-DF2 single point with band energies (28 atoms, 24 k-points, bands at 54 k-points): 4.1 min on 32 vCPUs (AMD EPYC).", "Together these used 6.1 vCPU-hours."]}}